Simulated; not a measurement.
{"material": "amorphous Hf₉₀Al₁₀ oxide", "nominal_atomic_percent": {"Al": 3.39, "Hf": 30.51, "O": 66.1}, "how_its_cells_were_made": "The learned potential PET-MAD-S 1.6 cooled 6 melts of about 100 atoms (starting temperature 4000 to 4500 K) at 96 to 260 K/ps, with its pressure corrected to DFT's, to 45% of their starting temperature, and then to 300 K in a few ps. VASP, in r²SCAN+rVV10 without spin, then relaxed each glass's atoms and volume at 0 K. Springs kept the hot anions from pairing. So fast a quench leaves more disorder than a real glass has, and the composition may really crystallise or unmix.", "cell": "Number 6 of 6. One cell's values scatter about the glass's.", "atoms_in_the_cell": {"Al": 2, "Hf": 31, "O": 65}, "structure": {"method": "A learned potential's quench, last relaxed in r²SCAN+rVV10 by our DFT code.", "cubic_cell_side_angstrom": 10.77, "positions_angstrom": {"Al": [[5.69, 8.24, 7.4], [5.98, 3.06, 2.74]], "Hf": [[9.32, 9.2, 7.96], [3.88, 6.1, 9.55], [7.39, 8.3, 2.69], [1.87, 10.49, 5.83], [3.51, 7.27, 1.53], [6.67, 8.71, 10.05], [4.1, 10.77, 9.2], [0.64, 3.35, 6.27], [3.68, 5.44, 6.5], [8.96, 3.13, 0.81], [9.57, 0.17, 10.49], [4.34, 2.27, 7.11], [2.22, 0.39, 1.19], [8.09, 1.51, 7.26], [6.31, 5.53, 0.71], [0.92, 3.54, 9.93], [5.89, 0.29, 4.94], [9.25, 10.39, 4.43], [0.99, 7.17, 7.11], [3.98, 3.14, 0.27], [0.52, 5.15, 3.0], [9.28, 6.54, 10.37], [0.48, 8.47, 2.68], [1.02, 8.7, 10.28], [8.64, 2.72, 4.27], [6.45, 5.3, 4.58], [6.2, 0.71, 1.02], [2.86, 2.46, 4.0], [6.84, 4.91, 8.14], [9.32, 6.24, 5.33], [3.98, 8.05, 4.61]], "O": [[9.72, 1.27, 3.5], [4.1, 3.12, 2.59], [5.36, 8.83, 5.8], [4.29, 2.12, 9.15], [8.15, 1.16, 0.75], [9.64, 4.51, 4.17], [2.5, 10.11, 10.12], [2.51, 6.14, 8.01], [3.28, 0.43, 7.36], [7.68, 3.16, 8.28], [1.36, 1.62, 5.5], [0.04, 10.08, 9.13], [0.48, 9.67, 4.37], [2.38, 9.02, 1.87], [1.38, 9.08, 7.11], [7.72, 7.02, 1.1], [5.98, 1.13, 3.04], [7.68, 5.43, 6.28], [0.19, 5.41, 6.34], [4.31, 1.63, 5.12], [2.53, 7.03, 5.63], [5.13, 6.53, 7.69], [4.98, 7.86, 2.86], [2.8, 4.36, 9.83], [10.52, 6.89, 3.77], [10.44, 5.03, 9.79], [7.74, 1.09, 5.18], [10.67, 7.54, 8.91], [2.03, 6.57, 2.66], [4.69, 6.04, 4.89], [0.33, 10.17, 0.97], [10.64, 4.07, 1.49], [9.46, 10.53, 6.45], [5.28, 4.12, 6.96], [7.71, 6.8, 4.08], [5.3, 7.28, 0.02], [7.92, 3.12, 2.46], [7.27, 8.79, 7.92], [6.04, 1.06, 6.94], [2.09, 2.33, 0.48], [2.89, 3.62, 6.28], [6.59, 3.33, 4.52], [10.29, 2.06, 10.42], [8.09, 4.72, 0.1], [2.17, 0.97, 3.02], [8.71, 8.9, 10.15], [9.25, 9.06, 2.76], [2.61, 7.37, 10.46], [5.96, 2.86, 0.87], [7.62, 6.55, 9.17], [9.49, 2.7, 6.22], [5.49, 4.74, 9.7], [6.6, 9.5, 1.27], [3.32, 9.88, 4.66], [0.94, 2.92, 8.11], [4.77, 8.88, 8.74], [4.16, 0.82, 0.65], [6.07, 10.67, 9.9], [6.15, 4.97, 2.61], [9.78, 7.8, 6.45], [1.5, 3.96, 4.17], [10.72, 7.49, 0.87], [7.24, 9.67, 4.18], [8.55, 0.35, 8.75], [4.1, 5.35, 0.92]]}}, "density": {"method": "The volume that VASP's r²SCAN+rVV10 gave after the learned potential's quench.", "known_error": "It was 4% from the measured density (root mean square) in 45 oxide glasses and dense films.", "g_per_cm3": 8.81}, "thermal_conductivity": {"method": "Calculated by the harmonic theory of Allen and Feldman, in r²SCAN+rVV10 without spin, by our plane-wave PAW DFT code. That relaxed the cell's atoms again at its volume, to 0.003 eV/Å, and found its force constants by perturbation theory, at 500 eV and Γ. They were interpolated to 4×4×4 wavevectors, with the long-ranged forces of the Born charges. A mode's diffusivity sums its couplings to the others by the heat flux, and we gave that sum's delta function a Gaussian's standard deviation of 1.1 meV, which is four spacings of the lower half of the modes. The modes have Bose–Einstein statistics, and the structure is frozen at every temperature. Anharmonicity, the long free paths of sound waves, any electrons' heat and a film's interfaces are left out.", "known_error": "It usually reads low, and it failed its check on films. For about 55 bulk oxide glasses at room temperature, it gave a median 0.8 of the measured value, and 0.65 to 1.1 for eight in ten. About a quarter of those were measured as diffusivities, which we multiplied by our own heat capacities. For 19 oxide and nitride films the median was 0.8 too, but that range was 0.5 to 1.6, and it predicted the changes between one laboratory's films no better than assuming none. In–Zn and In–Ga–Zn oxides read 0.45 to 0.75, and no oxide of Hf or Zr could be checked. Other temperatures are nearly unchecked, and the cold values can be much lower still, as Si₃N₄'s was at 100 K.", "cautions": ["Some of these results are doubtful; see the notes after them."], "at_300_k_w_per_m_k": 0.786, "along_x_y_and_z_at_300_k_w_per_m_k": [0.785, 0.842, 0.73], "by_temperature_w_per_m_k": {"100 K": 0.399, "150 K": 0.538, "200 K": 0.646, "250 K": 0.726, "300 K": 0.786, "400 K": 0.862, "500 K": 0.906, "600 K": 0.932}, "notes_on_the_results": {"cautions": ["In this cell, some interpolated modes away from Γ are imaginary, and are left out."]}}, "dielectric_response": {"method": "Perturbation theory in r²SCAN+rVV10 by our DFT code, on a shifted 2×2×2 mesh, with the ions' part from the harmonic modes at Γ. One soft mode can dominate that part in a cell.", "known_error": "These weren't themselves checked against measurements. In 356 oxide cells both constants were a median 2% above those of a method in VASP, whose static constant erred by about 25% against measured oxides. That one was 1.6 to 1.8 times too high for five of nine films with much La or Zr, and only 0.4 to 0.6 of the four highest measured constants, those of Nb₂O₅, SrTa₂O₆, LaLuO₃ and a bismuth borate.", "electronic_dielectric_constant": 4.17, "static_dielectric_constant": 18.0, "mean_born_charges_e": {"Al": 2.95, "Hf": 4.98, "O": -2.47}}, "notes_on_the_results": {"remarks": ["1 of the 6 melts showed Bragg peaks at first, and ended amorphous only when cooled again, faster."]}, "run_times": ["r²SCAN+rVV10 relaxation, perturbation theory with a field and Allen–Feldman sums in our DFT code (98 atoms): 914 s on 16 vCPUs (AMD EPYC)."]}